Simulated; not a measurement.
{"formula": "Cd2Sb2O7", "space_group": "Fd-3m", "property": "lattice thermal conductivity", "of": {"temperature_K": 600}, "method": {"name": "the phonons' Boltzmann equation with three-phonon, four-phonon and isotope scattering, and wave-like tunnelling between branches, on forces from r²SCAN", "program": "The DFT code, phono3py 4.13 and FourPhonon 1.3, with our own scripts for the force constants", "known_error": "In our test of r²SCAN near 300 K on 7 crystals with such strongly damped phonons, it was typically a factor of 1.4 from the measured value, and mostly too low."}, "notes": ["The crystal is taken as perfectly ordered, and any mixing of its elements on one kind of site, as in a solid solution, would usually lower the conductivity, and greatly if their masses differ widely.", "The conductivity is a mean over directions, for the perfect lattice as it is at 0 K, whether or not that survives to this temperature.", "The force constants were fitted to the forces in 32 randomly displaced supercells, with Born charges found by perturbation theory with r²SCAN.", "The strongest bonds set the cubic forces' share, which says little of a loosely held atom.", "The carriers' medians are weighted by the heat that each mode carries, and that of the free path needn't be the product of the other two. These medians follow whichever modes still carry the heat, so more scattering can raise them.", "Branches are counted from the lowest at each wavevector.", "The phonons' mesh has 343 wavevectors, and a listed mode's share of the heat is that of all its equivalent wavevectors together. The modes nearest Γ also stand for the longer waves that the mesh misses, so their shares, and those of the lowest frequencies, depend on the mesh. The four-phonon rates are sampled at random, so the lifetime and share of a mode that is scattered mostly that way can be far off.", "Tunnelling between branches is in the conductivity, and is left out of the shares of the heat and of the medians.", "Wavevectors q are in the reciprocal axes of the conventional cell.", "The values leave out spin–orbit coupling.", "The remaining notes are on the crystal's structure and ground state.", "The gap of an oxide of Zn, Cd, In or tetravalent Sn in r²SCAN is often half the real one."], "caution": "Some of these results are doubtful; see the notes after them.", "values": {"conductivity_W_per_m_K": 3.1, "isotopically_pure_conductivity_W_per_m_K": 3.1, "conductivity_in_100_nm_grains_W_per_m_K": 2.5, "frequency_below_which_heat_is_carried_in_100_nm_grains_cm-1": {"50%": 76, "90%": 371}, "percent_of_heat_by_the_lowest_three_branches_in_100_nm_grains": 52, "lattice_thermal_diffusivity_mm2_per_s": 1.0, "isochoric_heat_capacity_MJ_per_m3_K": 3.09, "heat_carriers": {"median_free_path_nm": 22, "median_speed_km_per_s": 2.9, "median_lifetime_ps": 7.9, "percent_of_heat_capacity_that_carries_half_the_heat": 0.47}, "frequency_below_which_heat_is_carried_cm-1": {"50%": 54, "90%": 305}, "percent_of_heat_by_frequency_cm-1": {"0 to 50": 32, "50 to 100": 36, "100 to 150": 13, "150 to 200": 6, "200 to 250": 1, "250 to 300": 2, "300 to 350": 3, "350 to 400": 2, "400 to 450": 1, "450 to 500": 0, "over 500": 5}, "percent_of_heat_by_branch": {"1": 23, "2": 22, "3": 19, "4": 0, "5": 0, "6": 2, "7 to 66": 34}, "modes_that_carry_the_most_heat": [{"branch": 3, "at": "q = (1/7, 1/7, 1/7)", "equivalent_wavevectors": 8, "frequency_cm-1": 51, "speed_km_per_s": 5.8, "lifetime_ps": 11, "percent_of_heat": 9.8}, {"branch": 1, "at": "q = (1/7, 1/7, 1/7)", "equivalent_wavevectors": 8, "frequency_cm-1": 28, "speed_km_per_s": 3.2, "lifetime_ps": 30, "percent_of_heat": 8.1}, {"branch": 2, "at": "q = (1/7, 1/7, 1/7)", "equivalent_wavevectors": 8, "frequency_cm-1": 28, "speed_km_per_s": 3.2, "lifetime_ps": 30, "percent_of_heat": 8.1}, {"branch": 3, "at": "q = (2/7, 0, 0)", "equivalent_wavevectors": 6, "frequency_cm-1": 57, "speed_km_per_s": 5.5, "lifetime_ps": 14, "percent_of_heat": 7.4}, {"branch": 1, "at": "q = (2/7, 2/7, 0)", "equivalent_wavevectors": 12, "frequency_cm-1": 43, "speed_km_per_s": 2.8, "lifetime_ps": 19, "percent_of_heat": 4.5}, {"branch": 2, "at": "q = (3/7, 1/7, 1/7)", "equivalent_wavevectors": 24, "frequency_cm-1": 51, "speed_km_per_s": 2.7, "lifetime_ps": 8.1, "percent_of_heat": 3.2}, {"branch": 1, "at": "q = (2/7, 0, 0)", "equivalent_wavevectors": 6, "frequency_cm-1": 33, "speed_km_per_s": 3.2, "lifetime_ps": 15, "percent_of_heat": 2.8}, {"branch": 2, "at": "q = (2/7, 0, 0)", "equivalent_wavevectors": 6, "frequency_cm-1": 33, "speed_km_per_s": 3.2, "lifetime_ps": 15, "percent_of_heat": 2.8}], "heat_capacity_weighted_anharmonic_linewidth_percent_of_frequency": 4.1, "cubic_forces_at_classical_thermal_displacements_percent_of_harmonic": 19, "four_phonon_percent_of_heat_carrying_phonons_scattering": 20, "tunnelling_percent_of_conductivity": 21}, "structure": {"origin_choice": 2, "cell": {"a": 10.299}, "sites": [["Cd", "16c", 0, 0, 0], ["Sb", "16d", 0.5, 0.5, 0.5], ["O", "8a", 0.125, 0.125, 0.125], ["O", "48f", 0.4271, 0.125, 0.125]], "relaxed_in": "r²SCAN", "starting_structure": "a calculated one from the Materials Project"}, "ground_state": {"method": "r²SCAN", "program": "dft", "energy_above_hull_meV_per_atom": 0, "magnetic_order": "none"}, "notes_on_the_results": {"notes": ["The conductivity would be 22% higher without four-phonon scattering, and unchanged in the relaxation-time approximation.", "Our own correction for the longest sound waves, which phono3py's mesh samples poorly, gives 14% of the conductivity.", "The grains' walls are taken to scatter every phonon. The conductivity in grains includes 0.67 W/(m K) of tunnelling, which was calculated again with the walls' scattering added to the modes' widths.", "Tunnelling isn't calculated again for the mean values without four-phonon scattering and with one isotope of each element, but is held at 0.67 W/(m K).", "By the fitted force constants, the lowest optical mode at Γ is 80 cm⁻¹, with 99% of its kinetic energy on Cd; and the lowest mode of the waves that double the cell, at L, is 70 cm⁻¹, moving the atoms mostly across the wavevector, with 90% of its kinetic energy on Cd. A mode can be low because its atoms are heavy, so these shares needn't show which atom is held most loosely.", "At 600 K its phonons are strongly damped. Heat then also shifts their frequencies, which is left out, and can change the value by a third or more.", "A separate calculation of its harmonic spectrum, by frozen waves, found no imaginary mode at its own wavevectors."]}, "run_times": {"this_property": ["Drawing of randomly displaced supercells: 2 s on 4 vCPUs (Intel Xeon).", "r²SCAN single point, 36 runs: from 14 s (66 atoms, 9 k-points) to 62 s (110 atoms, 12 k-points) on 16 vCPUs (AMD EPYC), summing to 20 min.", "r²SCAN DFPT permittivity and Born charges with their ground state (22 atoms, 5×5×5 k-mesh, further k-points of its own for the field's response): 51 s on 16 vCPUs (AMD EPYC).", "phono3py and FourPhonon, phonon Boltzmann transport with three-phonon scattering and randomly sampled four-phonon processes, after a fit of force constants to given forces (22 atoms, 343 three-phonon q-points): 69 s on 16 vCPUs (AMD EPYC).", "Together these used 5.8 vCPU-hours."]}}